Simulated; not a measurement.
{"fragment": "Cp", "formula": "C5H5", "abbreviations": {"Cp": "cyclopentadienyl, C5H5"}, "face": "MnP-type RhSi(011)", "about": "Part of a network of reactions for the thermal atomic layer deposition of RhSi on itself. The slab was cut from the crystal at rev-vdW-DF2's lattice (a = 5.570, b = 3.107, c = 6.393 Å), and is 7.0 Å thick, with its lowest 50% of atoms held and Si outermost. In rev-vdW-DF2 it had the lowest surface energy of 38 endings of 9 low-index faces that aren't polar, each in its smallest cell, at chemical potentials midway between those of the film's equilibria with its two neighbouring solids. In rev-vdW-DF2's tests of this slab with Cl, CO and an adatom, a finer k-mesh than the energies' moved an energy of adsorption by up to 0.02 eV (1.2%), and more held layers by 0.05 eV (3.8%), where the percentages are of those energies' mean size. The film is taken to be this form of the crystal, though it may grow in another, or be amorphous.", "method": "Plane-wave PAW DFT. rev-vdW-DF2 made the structures and vibrations, from starts that learned potentials proposed, and r²SCAN+rVV10, optB88-vdW and RPBE are single points on those structures. optB88-vdW is close kin to rev-vdW-DF2, so their agreement shows little, and RPBE has no dispersion, so it binds large fragments too weakly. A star marks what is adsorbed. Each fragment is alone in its cell on a clean face, where a film that grows is crowded and rough. Energies are electronic, with no zero-point energy unless they say so. The slab is Rh48Si48, with its lowest 48 atoms held, in a cell of 1.58 nm² by 22.5 Å, with a dipole correction. Its k-mesh is 2×2 shifted for structures and 2×2 shifted for energies, which are extrapolated from a Gaussian smearing of 0.2 eV. Each energy had a search for lower electronic states. rev-vdW-DF2's also tested for a magnet, and the other methods have spin only where it found one. Free molecules and solids were relaxed in rev-vdW-DF2 too, in cells and meshes of their own, and each method has one cutoff for them and the slab. Atoms count as bonded within 1.22 times the sum of their covalent radii plus 0.1 Å, and hollows of different stacking aren't told apart. Wavenumbers are with the slab held still, so by the reduced mass the stretch of a bond to one of its atoms is too low, by up to about half where that atom is much the lighter.", "search": "The learned potential PET-MAD relaxed 112 starts, which were made by docking it at random sites. It then tried 96 changes to the lowest. Another learned potential relaxed 144 more starts. DFT relaxed 5 of the proposed structures.", "known_errors": ["Against 9 binding energies of H, O and small molecules on Ru, Rh and Ir, derived from measurements, the mean absolute error was 0.33 eV (29% of the mean size) in rev-vdW-DF2, 0.49 (43%) in r²SCAN+rVV10, 0.33 (29%) in optB88-vdW and 0.29 (25%) in RPBE. In rev-vdW-DF2, all of them were too strong. RPBE's error is mostly that of NH₃ and two alkanes, which it binds too weakly or not at all. In rev-vdW-DF2, 7 differences between them of over 0.2 eV (0.61 on average) were 25% off, and 100% had the right sign. So rev-vdW-DF2 missed our pass mark (0.2 eV and 25%, with differences under 50% off and 85% right in sign). Trends between faces are barely tested. No measured case had a halogen, a precursor or a large ligand, or was on Mo or a compound.", "A random 75 early fragments were searched again, about three times as hard and from another seed. In rev-vdW-DF2 that found a state over 0.1 eV lower (3% of a mean formation energy) in 6 of them, by at most 0.8 eV. The larger ones among them had had about 50 to 65 starts on PET-MAD, where later ones have 112."], "formation_energy_eV": {"reaction": "5 CH4(g) → (Cp)* + 7.5 H2(g)", "rev-vdW-DF2": 5.0, "r²SCAN+rVV10": 5.64, "optB88-vdW": 4.95, "RPBE": 6.45, "range": "1.50 eV, 27% of their mean size (0.69 eV without RPBE)", "signs": "agree"}, "in_rev-vdW-DF2": {"bonded": "C to 1 Si", "bonds_to_the_slab_Å": {"C1–Si(s)": [2.0]}, "own_bonds_Å": {"C1–C3": 1.49, "C3–C5": 1.4, "C5–C7": 1.44, "C1–C9": 1.46, "C7–C9": 1.38}, "bader_charge_e": -0.48, "bader_charges_e": {"C1": -0.51, "C3": -0.1, "C5": -0.07, "C7": -0.06, "C9": -0.03}, "work_function_eV": {"clean": 4.84, "with_it": 4.55}, "largest_move_of_a_slab_atom_Å": 0.22, "poses_and_their_eV_above_it_on_the_structures_mesh": [["C to 1 Si", 0.0], ["C to 1 Si", 0.08], ["C to 1 Si (×2); C to 1 Rh", 0.22]], "structure_Å": "C1 0.00 0.00 2.13; H2 0.76 0.68 2.54; C3 0.35 -1.42 1.87; H4 1.36 -1.78 1.67; C5 -0.75 -2.21 2.24; H6 -0.77 -3.30 2.22; C7 -1.78 -1.35 2.76; H8 -2.75 -1.68 3.13; C9 -1.33 -0.05 2.73; H10 -1.90 0.83 3.04; Si(s) -0.22 0.53 0.21"}, "run_times": ["a search for a fragment's poses with the learned potential PET-MAD (106 atoms): 732 s on 16 vCPUs (AMD EPYC).", "relaxations with a learned potential, and not DFT (106 atoms): 35 s on one shared H100.", "rev-vdW-DF2 relaxation of a slab, 6 runs (96 to 106 atoms): 34 to 289 s each on 16 vCPUs (AMD EPYC).", "rev-vdW-DF2 single point on a slab, with a search for lower electronic states, 3 runs (96 to 106 atoms): 20 to 346 s each on 16 vCPUs (AMD EPYC).", "r²SCAN+rVV10 single point on a slab, with a search for lower electronic states, 2 runs (96 to 106 atoms): 98 to 156 s each on 16 vCPUs (AMD EPYC).", "optB88-vdW single point on a slab, with a search for lower electronic states, 2 runs (96 to 106 atoms): 34 to 47 s each on 16 vCPUs (AMD EPYC).", "RPBE single point on a slab, with a search for lower electronic states, 2 runs (96 to 106 atoms): 19 to 22 s each on 16 vCPUs (AMD EPYC).", "rev-vdW-DF2 force constants of an adsorbate by finite differences in the DFT code, 2 runs (106 atoms): 516 to 597 s each on 16 vCPUs (AMD EPYC)."]}